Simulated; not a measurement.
{"formula": "Pt2ZnGa3", "space_group": "Pmc2_1", "property": "Bader charges", "method": {"name": "r²SCAN, with Bader's analysis of the density", "program": "our DFT code", "known_error": "In our tests on over 100 crystals, our DFT code's and VASP's mean charges of an element differed by 0.01 e in the median, and by about 0.3 e at most, in perchlorates, where our DFT code's match a calculation with all the electrons."}, "notes": ["Sites are numbered by element in the order of the structure's list, and are given only where an element's atoms differ by 0.05 e or more.", "A Bader charge is not an oxidation state: in a salt it's usually smaller, and in an alloy it also counts how the atoms share the space.", "Our own script averages the atoms' charges, and gives any maximum of the density on a bond between two like atoms of a non-metal or metalloid to those atoms.", "Electrons between the atoms, as in an electride, count as an atom's unless the density has a maximum there.", "The values leave out spin–orbit coupling."], "structure": {"cell": {"a": 3.92, "b": 8.286, "c": 5.712}, "sites": [["Pt", "2a", 0, 0.0854, 0], ["Pt", "2b", 0.5, 0.4024, 0.486], ["Zn", "2a", 0, 0.4192, 0.7994], ["Ga", "2a", 0, 0.219, 0.3954], ["Ga", "2b", 0.5, 0.0968, 0.68], ["Ga", "2b", 0.5, 0.2928, 0.0645]], "relaxed_in": "r²SCAN", "starting_structure": "a calculated one from the Alexandria database"}, "values": {"mean_charges_e": {"Pt": -1.17, "Zn": 0.51, "Ga": 0.61}, "charges_of_unlike_sites_e": {"Ga1": 0.65, "Ga2": 0.6, "Ga3": 0.58}, "mean_basin_volumes_Å3": {"Pt": 21.1, "Zn": 12.3, "Ga": 12.8}}, "ground_state": {"method": "r²SCAN", "program": "our DFT code", "energy_above_hull_meV_per_atom": 48, "magnetic_order": "none"}, "run_times": {"this_property": ["Our DFT code, r²SCAN single point with Bader charges (12 atoms, 490 k-points): 21 s on 16 vCPUs (AMD EPYC)."]}}